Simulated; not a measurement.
{"formula": "TaFe4In", "space_group": "F-43m", "property": "orbital make-up of the electronic states", "method": {"name": "r²SCAN, with Löwdin's projections of the states", "program": "our DFT code", "known_error": "In our tests on 61 crystals, our DFT code and VASP agreed within 0.05 eV on a centre and 1 point on a share nine times in ten, but another choice of orbitals often changes a share by 10 to 60% of itself, and typically moves a centre by 0.1 eV, or by 0.3 for an early metal's d and 0.7 for a metal's p."}, "notes": ["Our DFT code projects the states on free atoms' orbitals, made orthogonal by Löwdin's method, and our own script averages over energy, so counts and shares are approximate.", "A shell's centre is the mean energy of the middle 80% of its filled states, over all its element's atoms, and its marks are the means around their 10% and 90% points. Its count includes its share of the bonds, so a formally empty shell has one too.", "Energies are from the Fermi level, and states are counted down to −12 eV, or −17 for Ta 5d, In 5s and In 5p. A shell may have gaps between its marks, so its centre is a mean and needn't be a level. Weight in a distant band can pull a mark far out, and the centre too.", "Densities of states are of both spins, and are converged to about 5%, except beside narrow peaks and in dips. Those at the Fermi level are averaged over about 0.1 eV, so beside a steep edge they take in its tail.", "The rest of the states lies in shells that aren't named, such as most elements' outer s, or in no orbital, as between the atoms. Most metals' empty p shells aren't projected on, so their neighbours' counts and shares take in part of that weight.", "These states are calculated without spin–orbit coupling, which would split In 5p and Ta 5d.", "The remaining notes are on the crystal's structure and ground state.", "r²SCAN puts the magnetic metals Cr, Fe and Co too low in energy beside many of their compounds, so one that has been made can seem unstable, most of all where that element is among its competing phases.", "The magnetic orders were compared without spin–orbit coupling, which is strong on Ta, and can change which is lowest.", "r²SCAN can give a metal moments that are too large, or that the real one lacks, and can choose the wrong order."], "values": {"filled_shells": {"Ta 5d": {"electrons_per_atom": 4.1, "centre_eV": -2.63, "lower_mark_eV": -5.2, "upper_mark_eV": -0.7}, "Fe 3d": {"electrons_per_atom": 6.8, "centre_eV": -2.52, "lower_mark_eV": -4.4, "upper_mark_eV": -0.8}, "In 5s": {"electrons_per_atom": 1.2, "centre_eV": -7.13, "lower_mark_eV": -8.9, "upper_mark_eV": -2.9}, "In 5p": {"electrons_per_atom": 2.7, "centre_eV": -3.83, "lower_mark_eV": -6.3, "upper_mark_eV": -1.0}}, "states_at_the_fermi_level_per_eV_per_atom": 0.38, "mean_states_per_eV_per_atom_in_ranges_from_the_fermi_level": {"−1.5 to 0 eV": 0.98, "−0.3 to 0 eV": 0.52, "0 to 0.3 eV": 0.64, "0 to 1.5 eV": 0.71}, "shares_at_the_fermi_level_percent": {"Fe 3d": 55, "Ta 5d": 18, "In 5p": 10, "In 5s": 1, "the rest": 15}, "states_at_the_fermi_level_per_eV_per_atom_of_its_element": {"Ta 5d": 0.41, "Fe 3d": 0.32, "In 5s": 0.027, "In 5p": 0.24}}, "structure": {"cell": {"a": 6.918}, "sites": [["Ta", "4a", 0, 0, 0], ["Fe", "16e", 0.6253, 0.6253, 0.6253], ["In", "4c", 0.25, 0.25, 0.25]], "relaxed_in": "r²SCAN", "starting_structure": "a calculated one from the Alexandria database"}, "ground_state": {"method": "r²SCAN", "program": "our DFT code", "energy_above_hull_meV_per_atom": 36, "magnetic_order": "ferrimagnetic"}, "notes_on_the_results": {"notes": ["Within 1.5 eV of the Fermi level the density of states, per eV and atom and averaged over about 0.1 eV, is highest (1.54) at −1.40 eV. Within 1.5 eV of the Fermi level it is lowest (0.31) at +0.60 eV."]}, "run_times": {"this_property": ["Our DFT code, r²SCAN single point with density of states (6 atoms, 9×9×9 k-mesh, 17×17×17 k-mesh for the density of states, spin-polarised): 59 s on 4 vCPUs (AMD EPYC)."]}}